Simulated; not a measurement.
{"formula": "Zr2Ga", "space_group": "I4/mcm", "property": "pair of antisites", "of": {"defect": "Ga and Zr on each other's sites", "charge": 0}, "method": {"name": "r²SCAN supercell, relaxed in a fixed cell", "program": "dft", "known_error": "It wasn't checked against measurement; in our tests larger cells changed it by up to 0.52 eV, and may change it by more where the two atoms aren't neighbours or leave their sites."}, "notes": ["Two nearby atoms of unlike elements, from among Ga and Zr, were exchanged in a supercell of 48 atoms that repeats every 10.9 Å, and all atoms were relaxed in the fixed cell."], "caution": "The crystal's structure or ground state is in some doubt; see the notes after the results.", "structure": {"cell": {"a": 6.7, "c": 5.441}, "sites": [["Zr", "8h", 0.154, 0.654, 0], ["Ga", "4a", 0, 0, 0.25]], "relaxed_in": "r²SCAN", "starting_structure": "a measured one from the Crystallography Open Database"}, "values": {"energy_to_exchange_two_nearby_atoms_eV": 2.44}, "ground_state": {"method": "r²SCAN", "program": "dft", "energy_above_hull_meV_per_atom": 0, "magnetic_order": "none"}, "notes_on_the_results": {"notes": ["The pair is Ga–Zr (2.88 Å), whose exchange takes 2.44 eV.", "The mean distance to the atoms that were nearest to each site goes from 2.85 to 2.97 Å with Zr on Ga's site (7 Zr and 3 Ga, which end at 2.70 to 3.29 Å) and from 2.89 to 2.89 Å with Ga on Zr's site (2 Zr and 3 Ga, which end at 2.57 to 3.39 Å). Those atoms are each site's nearest before the swap, and needn't be so afterwards. The only distance that shortens by 0.4 Å or more, to under 3.6 Å, is Ga–Zr, from 3.59 to 3.14 Å.", "A learned potential (PET-OMat) gave DFT its first guess, and found no other low minimum by pushing the atoms around this pair, leaving aside any in which it goes back.", "The remaining notes are on the crystal's structure and ground state.", "Learned potentials relaxed some other structures of this formula and put them higher, and DFT didn't calculate them, so one may still be lower."]}, "run_times": {"this_property": ["The learned potential PET-OMat, relaxations of a supercell with an antisite pair (48 atoms, 1 defect position): 35 s on 16 vCPUs (AMD EPYC).", "r²SCAN relaxation in a fixed cell, 2 runs (48 atoms, 3×3×3 k-mesh): 69 s (4 steps) and 1.9 min (7 steps) on 16 vCPUs (AMD EPYC).", "r²SCAN single point, 3 runs (48 atoms): from 2.3 min (3×3×3 k-mesh, spin-polarised) to 3.9 min (192 k-points) on 16 vCPUs (AMD EPYC), summing to 9.1 min.", "r²SCAN single point, 2 runs (6 atoms): 6 s (6×6×6 k-mesh) and 16 s (1,536 k-points) on 4 vCPUs (AMD EPYC).", "Together these used 3.4 vCPU-hours.", "Its runs, timed or not, include those on the perfect crystal."]}}